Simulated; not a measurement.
{"property": "binding of a point defect to a dislocation", "host": "AlSb", "host_structure": "zinc-blende", "dislocation": "30° Shockley partial", "burgers_vector": "1/6⟨112⟩, 2.52 Å long", "line": "⟨110⟩", "glide_plane": "{111}", "core": "Al core", "form": "glide set, with its core atoms paired along the line", "defect": "O in place of Sb", "series": ["Substitutes for Sb, and its vacancy, at the 30° Shockley partial (Al core) in AlSb, by defect", "O in place of Sb at the dislocations of AlSb, by dislocation"], "definition": "The defect's energy in the perfect crystal less that at its best place found at the core, each over the same cell without it, so that a positive value means attraction. The defect is defined by the atoms added and removed, and may take any shape. The main value has the Fermi level at the middle of each method's own gap, and on each side the charge that HSE06 makes stable there, among those found. The cores' own bands keep their filling.", "cell": "A periodic cell of 576 atoms, 17.5 Å long along the line, has two straight dislocations of opposite sign, joined by a ribbon of intrinsic stacking fault. Each lies 21 Å from the nearest other, and the cell was strained to cancel its mean stress, except along the line. The two cores are chemically unlike, and can carry opposite charges, which shifts each one's electrostatic potential. One dislocation takes the defect.", "method": "Plane-wave PAW DFT in our DFT code, at 0 K, with no vibrations or spin–orbit coupling. Every run has a cutoff of 330 eV (the middle of its fade, and below the program's default for many elements), with our DFT code's larger frozen core for Sb, and Gaussian smearing of 0.01 eV. r²SCAN relaxed the structures, at its own lattice. The values in HSE06 and a dielectric-dependent r²SCAN hybrid (9.7% exact exchange, which is 1/ε∞ in r²SCAN) are single points on those. Each supercell's energy follows our DFT code's search for lower electronic states, magnetic ones included. The reference is a perfect supercell of 576 atoms with the same length along the line. Forces are under 0.02 eV/Å, at the k-point (¼, ¼, ¼). Charged cells have Kumagai and Oba's correction, with r²SCAN's static permittivity (a mean of 11.6), and the two cells are aligned by the potential at the atoms farthest from the cores. A charge counts only where our own test finds its carriers bound to the defect, and not spread through the cell or along a core. A carrier that only a hybrid's own relaxation would trap is missed.", "search": "At the core the learned potential PET-MAD made 68 relaxations, from unlike sites and from random leaps. At each charge of the main search another learned potential relaxed 48 starts. DFT relaxed 23 structures: the lowest of those and some sites picked for their strain or bonding, and at other charges its own lowest and some with a bond opened. The perfect crystal was searched likewise, with 15 in DFT.", "known_errors": "This kind of calculation missed its small check against measurements. In Si, r²SCAN binds neutral O 44% and neutral B 90% more strongly than measured, and neutral Au 53% more weakly, though measurements average over sites. A weaker check of sites, mostly against images of nitride alloys, passed with 9 of 10: in eight cases in GaN, AlN and diamond (four from one experiment) r²SCAN puts the solute on the observed side of the core, as its size alone would, and in GaN it picks the dislocation that gathers more Al, but not the one that gathers more Mg. Binding energies in other hosts, and the charge levels, are unchecked. In 15 repeats, a cell with 1.8 times the atoms changed r²SCAN's binding by 0.025 eV (3%) on average, and by up to 0.08 eV (20%) for a charged dopant in GaAs. In 5, a longer line changed it by 0.016 eV (1%) on average. In 29 random cases, two searches from different seeds, one twice as wide and neither with exchanges of atoms, gave main values within 0.05 eV in 25. For a vacancy and an interstitial in SiC they differed by 0.6 and 0.7 eV (19 and 66%). In 6 cases the energy at some charge differed by over 0.1 eV, so the other charges and the levels are less sure. On 67 bindings in 14 semiconductors, r²SCAN in VASP differed by 0.024 eV (2%) on average, and at most by 0.18 eV (43%), for Cu in InP. That leaves out five in which VASP ended in another spin state, and those in which it gave no value. In 58 tests of r²SCAN, PBEsol and RPBE on small cells, these settings gave forces within 0.5% of those at 600 eV with the default cores.", "doubts": ["A charged defect's binding here includes the electrostatic potential of a charged line, which depends on the distance to the other core, and in a real crystal on its screening."], "charge": {"at_the_core": 1, "in_the_perfect_crystal": -1}, "binding_energy_eV": {"r²SCAN": 0.83, "HSE06": 1.02, "dielectric-dependent r²SCAN hybrid": 0.96}, "agreement": "All find attraction. They span 0.19 eV, or 20% of their mean size.", "by_charge": {"+1": {"r²SCAN at the core": "3 Al at 1.86–1.93 Å, 0.0 μB", "r²SCAN in the perfect crystal": "3 Al at 1.93 Å, 0.0 μB", "binding_eV": {"r²SCAN": 1.28, "HSE06": 1.33}}, "0": {"r²SCAN at the core": "3 Al at 1.85–1.91 Å, 1.0 μB", "r²SCAN in the perfect crystal": "3 Al at 1.91 Å, 1.0 μB", "binding_eV": {"r²SCAN": 1.02, "HSE06": 1.06}}, "−1": {"r²SCAN at the core": "3 Al at 1.81–1.96 Å, 0.0 μB", "r²SCAN in the perfect crystal": "3 Al at 1.87–1.93 Å, 0.0 μB", "binding_eV": {"r²SCAN": 0.92, "HSE06": 0.93}}, "−2": {"r²SCAN at the core": "not calculated", "r²SCAN in the perfect crystal": "3 Al at 1.81–1.91 Å, 1.0 μB, and metastable, as freeing carriers to a band gains 0.06 eV"}, "−3": {"r²SCAN at the core": "changes the other dislocation's bonds, probably by passing carriers to it", "r²SCAN in the perfect crystal": "leaves electrons in a band"}}, "charge_levels": {"about": "Transitions between the charges that count, in eV above the perfect crystal's valence edge, so with no shallow, hydrogen-like ones. HSE06 has only the charges that r²SCAN makes stable, or nearly so, in or near its gap, at the core or in the crystal. The core's are given only within the window in which the clean core stays neutral, as judged by the clean array's bands and by opening a bond to trap two carriers.", "r²SCAN": {"crystal's_gap": 1.52, "in_the_perfect_crystal": {"+1/−1": 0.53}, "window": [0.14, 1.0], "at_the_core": {"+1/−1": 0.71}, "binding_eV_with_the_Fermi_level_at_the_window's_ends": [1.28, 0.92]}, "HSE06": {"crystal's_gap": 1.79, "in_the_perfect_crystal": {"+1/−1": 0.74}, "window": [0.28, 1.35], "at_the_core": {"+1/−1": 0.94}, "binding_eV_with_the_Fermi_level_at_the_window's_ends": [1.33, 0.93]}}, "by_place": {"about": "r²SCAN's binding at each unlike place that it relaxed, with the charge +1 there and in the perfect crystal.", "columns": ["x from the core's middle (Å)", "y", "the clean site's volume (% over the crystal's)", "nearest atoms", "binding (eV)"], "rows": [[0.5, 3.0, 0.3, "3 Al at 1.86–1.93 Å", 1.28], [-1.9, -1.0, -0.1, "3 Al at 1.87–1.92 Å", 1.13], [-2.0, -0.9, -0.1, "3 Al at 1.86–1.94 Å", 1.02], [2.1, -1.0, 0.7, "3 Al at 1.86–1.94 Å", 1.02], [-0.8, 6.4, -2.4, "3 Al at 1.90–1.92 Å", 0.72], [-1.0, -4.8, 3.7, "2 Al at 1.73 Å", 0.6], [3.2, 0.0, 9.5, "2 Al at 1.74 Å", 0.5], [-2.2, 0.2, -0.1, "3 Al at 1.79–2.01 Å", 0.24], [9.9, -11.6, 0.0, "3 Al at 1.93 Å", 0.04, "between the dislocations"]]}, "structures_in_r²SCAN": {"about": "Of the main states. Atoms are given in Å from the guest, with z along the line, and at the core y normal to {111}. The crystal's nearest neighbours are 2.68 Å apart. A Löwdin charge depends on its basis, and suits only a comparison of the two places.", "clean_core": {"period_ang": 8.74, "in_8.74_ang_of_line": {"rings_of_3_4_5_or_7_atoms": {"5": 3}, "atoms_without_their_four_usual_neighbours": {"Al bonded to 1 Al and 3 Sb": 2}}, "shortest_and_longest_bonds_ang": {"Al–Sb": [2.63, 2.77], "Al–Al": [2.62, 2.62]}, "least_and_greatest_bond_angle_deg": [86, 129]}, "at_the_core": {"ang_from_the_core's_middle": 3.0, "side": "the extra half-plane's (compressed)", "clean_site's_Voronoi_volume_percent_over_the_crystal's": 0.3, "clean_site's_neighbours": {"Al": 4}, "electron's_potential_energy_at_the_clean_site_over_the_far_atoms'_eV": 0.33, "nearest_atoms": "3 Al at 1.86–1.93 Å", "ang_off_its_site": 0.91, "host_atoms_that_moved_over_0.3_bonds": 0, "Lowdin_charge_e": -0.81, "moment_added_to_the_cell_muB": 0.0, "charge_correction_eV": 0.07, "atoms": ["O 0.00 0.00 0.00", "Al 1.68 0.71 0.38", "Al -1.22 0.81 -1.17", "Al -0.24 -1.90 -0.22", "Sb -0.38 0.17 -3.61", "Sb 3.27 -0.06 -1.65", "Al -0.44 -2.35 -2.80", "Sb 1.85 -3.48 0.37", "Sb -3.83 -0.03 -1.02", "Sb 2.01 3.41 0.66", "Sb 3.03 0.00 2.63", "Sb -1.59 3.49 -1.24", "Sb -2.34 -3.30 1.20", "Al -1.98 1.14 3.58", "Al 2.12 0.94 -3.80", "Al 3.17 -2.75 -1.85", "Al 0.87 4.48 -1.48"]}, "in_the_perfect_crystal": {"nearest_atoms": "3 Al at 1.87–1.93 Å", "ang_off_its_site": 0.85, "host_atoms_that_moved_over_0.3_bonds": 1, "Lowdin_charge_e": -0.82, "moment_added_to_the_cell_muB": 0.0, "charge_correction_eV": 0.05, "atoms": ["O 0.00 0.00 0.00", "Al 1.60 0.92 0.28", "Al -0.33 -1.82 0.28", "Al -1.56 1.10 -0.33", "Al -1.99 1.41 2.32", "Sb 0.71 -3.12 -1.80", "Sb 3.18 0.37 -1.80", "Sb -0.67 0.47 -3.66", "Sb 0.66 -3.01 2.53", "Sb 3.06 0.38 2.53", "Sb 1.80 3.71 0.46", "Sb -2.90 -2.93 0.46", "Al 3.24 -2.29 -1.80", "Sb -1.79 3.72 -1.54", "Sb -4.11 0.45 -1.54", "Al -0.55 -2.15 -3.97", "Al 1.85 1.24 -3.97", "Sb -0.69 0.49 4.62", "Al 3.22 -2.28 2.64"]}}, "run_times": ["r²SCAN relaxation of the host alone in the dipole's cell, with a search for lower electronic states, in our DFT code (576 atoms): 37 s on one H100.", "a search of a defect's sites and shapes, with the learned potential PET-MAD, 2 runs (576 atoms): 265 to 378 s each on 16 vCPUs (AMD EPYC, Intel Xeon).", "r²SCAN relaxation of the defect in the dipole's cell, with a search for lower electronic states, in our DFT code, 23 runs (576 atoms): 37 to 219 s each on one H100.", "relaxations with a learned potential, and not DFT, 9 runs (576 atoms): 3 to 17 s each on one shared H100.", "r²SCAN relaxation of the host after the guest has left, in the dipole's cell, with a search for lower electronic states, in our DFT code, 3 runs (576 atoms): 38 to 52 s each on one H100.", "HSE06 single point of the defect in the dipole's cell, with a search for lower electronic states, in our DFT code, 3 runs (576 atoms): 70 to 91 s each on one H100.", "HSE06 single point of the host alone in the dipole's cell, with a search for lower electronic states, in our DFT code (576 atoms): 66 s on one H100.", "r²SCAN relaxation of carriers that the clean core traps, in the dipole's cell, with a search for lower electronic states, in our DFT code, 2 runs (576 atoms): 34 to 206 s each on one H100.", "HSE06 single point of carriers that the clean core traps, in the dipole's cell, with a search for lower electronic states, in our DFT code (576 atoms): 61 s on one H100.", "dielectric-dependent r²SCAN hybrid single point of the defect in the dipole's cell, with a search for lower electronic states, in our DFT code (576 atoms): 99 s on one H100.", "dielectric-dependent r²SCAN hybrid single point of the host alone in the dipole's cell, with a search for lower electronic states, in our DFT code (576 atoms): 89 s on one H100.", "r²SCAN relaxation of the host alone in the perfect supercell, with a search for lower electronic states, in our DFT code (576 atoms): 31 s on one H100.", "r²SCAN relaxation of the defect in the perfect supercell, with a search for lower electronic states, in our DFT code, 15 runs (576 atoms): 38 to 284 s each on one H100.", "HSE06 single point of the defect in the perfect supercell, with a search for lower electronic states, in our DFT code, 4 runs (576 atoms): 68 to 78 s each on one H100.", "HSE06 single point of the host alone in the perfect supercell, with a search for lower electronic states, in our DFT code (576 atoms): 67 s on one H100.", "dielectric-dependent r²SCAN hybrid single point of the defect in the perfect supercell, with a search for lower electronic states, in our DFT code (576 atoms): 106 s on one H100.", "dielectric-dependent r²SCAN hybrid single point of the host alone in the perfect supercell, with a search for lower electronic states, in our DFT code (576 atoms): 93 s on one H100."]}